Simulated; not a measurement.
{"formula": "SrBiO3", "space_group": "P2_1/c", "property": "point defect", "of": {"defect": "O vacancy", "site": ["O", "4e", 0.2345, 0.6932, 0.4476]}, "method": {"name": "r²SCAN supercell at one k-point, searched from several starting structures in PBEsol, corrected for its size, and set against HSE06's band edges", "program": "VASP 6.6.1, with our DFT code for the band edges and the permittivity, and pydefect 0.10.1 for the correction", "known_error": "Seven anion vacancies' levels were 0.6 eV from measured ones on average; formation energies were 0.5 eV off for Schottky and Frenkel pairs, nearly all in halides, and a like calculation of neutral oxygen vacancies was 0.8 eV off."}, "notes": ["Charges from +2 to −2 were calculated, in a supercell of 80 atoms whose images lie 11.9 Å apart. There, at one mean-value k-point, away from Γ, VASP relaxed twelve defect structures with PBEsol, and then, with r²SCAN, the best at each charge that the defect held. A relaxation stops, often at its first step in the second functional, once it is predicted to gain under 4 meV more in the first or 8 meV in the second, and that gain is counted. One that runs out of steps may have up to 50 meV left. The size correction (after Kumagai and Oba) uses a static permittivity of 26 to 37 by axis. Of three sites it is on the one that is lowest at a charge of 0, by 0.08 and 0.11 eV in PBEsol. Its other charges were started only there, and on another site its levels may differ.", "The remaining notes are on the crystal's structure and ground state.", "With spin–orbit coupling a gap in r²SCAN is usually too narrow, so it needn't be nearer the real one than the gap without."], "caution": "Some of these results are doubtful; see the notes after them.", "structure": {"cell": {"a": 5.947, "b": 6.128, "c": 10.363, "beta": 124.94}, "sites": [["Sr", "4e", 0.2366, 0.0502, 0.7507], ["Bi", "2a", 0, 0, 0], ["Bi", "2d", 0.5, 0, 0.5], ["O", "4e", 0.1298, 0.2154, 0.4413], ["O", "4e", 0.2345, 0.6932, 0.4476], ["O", "4e", 0.3419, 0.0417, 0.2376]], "relaxed_in": "r²SCAN", "starting_structure": "a measured one from the Crystallography Open Database"}, "values": {"host_band_gap_eV": 1.19, "stable_charges": [2, 0, -2], "further_charges_may_be_stable": true, "transition_levels": [{"charges": "+2/0", "above_valence_band_eV": 0.56, "below_conduction_band_eV": 0.64}, {"charges": "0/-2", "above_valence_band_eV": 1.15, "below_conduction_band_eV": 0.04}], "formation_energy_with_fermi_level_at_valence_band_top_eV": {"+2": -0.03, "0": 1.08, "-2": 3.39}, "formation_energy_with_fermi_level_in_mid_gap_eV": 1.08, "growth_for_these_energies": {"chemical_potentials_from_elements_at_0_K_eV": {"O": -0.78}, "in_equilibrium_with": ["solid Sr₂Bi₂O₅ from the Materials Project"]}}, "ground_state": {"method": "r²SCAN", "program": "our DFT code", "energy_above_hull_meV_per_atom": 0, "magnetic_order": "none"}, "notes_on_the_results": {"notes": ["Aligned by the mean electrostatic potential, HSE06's valence-band top lies 0.36 eV below r²SCAN's, and its conduction-band bottom 0.13 eV above r²SCAN's, whose gap is 0.70 eV with the supercell's settings. These values leave out spin–orbit coupling, which narrows the ground state's gap by 0.10 eV. Unless it is said below, a deep level stays put while those edges move, so its depth changes by that edge's shift.", "The level (+2/0) takes more than one electron at once (negative U), and there the charge +1 lies at most 0.56 eV higher (as 0 with a free hole). The level (0/−2) is where those two charges cross, but the charge −1 may be stable between them, since its hole might trap itself in so polar a crystal, and no distortion that would trap it was calculated. The charge of 0 may not be stable at all, since the state at a charge of −1 may lie lower.", "At a charge of 0, its 2 nearest Bi (at first 2.12 to 2.31 Å away) move about 0.1 Å inwards, and its nearest Sr (at first 2.53 Å away) moves about 0.2 Å outwards. At a charge of +2, its 2 nearest Bi (at first 2.12 to 2.31 Å away) move about 0.05 Å inwards, and its nearest Sr (at first 2.53 Å away) moves about 0.2 Å outwards. At a charge of −2, its 2 nearest Bi (at first 2.12 to 2.31 Å away) move about 0.05 Å inwards, and its nearest Sr (at first 2.53 Å away) moves about 0.2 Å outwards.", "By these energies the crystal can't form from O₂ at 1000 K and 1 bar (−1.10 eV for O), so the growth that needs the least of that gas is taken, whether or not it is the best.", "These further numbers aren't settled. With a calculated band mass of 1.3 free-electron masses, a hydrogen-like model would bind the hole at a charge of −1 by roughly 0.077 eV.", "A separate search, for the crystal's doping limits, found this defect lower, with a formation energy at the valence-band top of −0.84 eV at a charge of +4, though perhaps on another site. So a stable charge or a level may be missing or wrong here.", "With the Fermi level less than 0.01 eV above the valence-band top its energy is below zero, so it would form until it had pushed the Fermi level back.", "The level (0/−2) lies inside r²SCAN's own conduction band, and would leave the gap if it moved with that edge to HSE06's. The level (0/−2) lies so near the conduction-band bottom that the charge −2 may not be stable.", "The remaining notes are on the crystal's structure and ground state.", "Learned potentials relaxed some other structures of this formula and put them higher, and DFT didn't calculate them, so one may still be lower.", "At its size, the gap in r²SCAN is typically 20 to 40% too narrow, by our tests, and can be under half the real one."]}, "run_times": {"this_property": ["Our DFT code, r²SCAN single point (20 atoms, 126 k-points): 7 s on 16 vCPUs (AMD EPYC).", "Our DFT code, HSE06 single point with band energies (20 atoms, 60 k-points, bands at 6 k-points): 3.0 min on 16 vCPUs (AMD EPYC).", "Our DFT code, r²SCAN single point with band energies (20 atoms, 75 k-points, bands at 4 k-points): 14 s on 4 vCPUs (AMD EPYC).", "Our DFT code, r²SCAN DFPT Γ-point phonons, permittivity and Born charges with their ground state (20 atoms, 72 k-points, further k-points of its own for the field's response): 92 s on 16 vCPUs (AMD EPYC).", "pydefect, finite-size charge corrections, 10 runs: 2 to 3 s each on 4 vCPUs (Intel Xeon), summing to 22 s.", "Its runs, timed or not, include those on the perfect crystal, and any on an element, but not those behind its hull of competing phases."]}}